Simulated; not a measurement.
{"formula": "ZnMnIn2F6", "space_group": "Fm-3m", "property": "magnetocrystalline anisotropy and orbital moments", "method": {"name": "r²SCAN with spin–orbit coupling, by second variation with a local stand-in for r²SCAN's exchange–correlation kernel in the spins' response", "program": "dft", "known_error": "On insulators with first-row d³ or high-spin d⁵ ions in our tests, it missed the measured anisotropy by up to 0.35 meV per magnetic atom."}, "notes": ["The finest k-mesh has 256 points, with 162 empty bands and a smearing of 0.05 eV.", "The anisotropy is for 0 K, and includes the dipolar energy.", "The remaining notes are on the crystal's structure and ground state.", "In our tests on five chlorides and bromides, the gap in r²SCAN with a U was up to 1.5 eV too narrow. We have tested no fluoride, whose gap may be several eV too narrow.", "r²SCAN+U can choose the wrong magnetic order, or give one to a crystal that really has none."], "caution": "Some of these results are doubtful; see the notes after them.", "values": {"anisotropy_constant_MJ_per_m3": -0.035, "anisotropy_energy_meV_per_magnetic_atom": -0.032, "easy_plane_at_right_angles_to": "c", "direction_is_clear_of_the_known_error": false}, "structure": {"cell": {"a": 8.356}, "sites": [["Zn", "4a", 0, 0, 0], ["Mn", "4b", 0.5, 0.5, 0.5], ["In", "8c", 0.25, 0.25, 0.25], ["F", "24e", 0.2451, 0, 0]], "relaxed_in": "r²SCAN+U (U = 1.7 eV on Mn)", "starting_structure": "a calculated one from the Alexandria database"}, "ground_state": {"method": "r²SCAN+U", "program": "dft", "energy_above_hull_meV_per_atom": 62, "magnetic_order": "antiferromagnetic"}, "notes_on_the_results": {"notes": ["In the calculated order, spins are opposed in 2/3 of the Mn–Mn pairs at 5.91 Å and in none at 8.36 Å. The real crystal's pattern can be another.", "Spin–orbit coupling is added to the collinear state by second variation. In r²SCAN the spin moments within atomic spheres are Mn ±4.25, F ±0.03 μB. This calculation leaves out the U, so its moments and gap differ from the ground state's. Without spin–orbit coupling, and on a rough k-mesh, the gap is about 2.5 eV.", "The spins come out lying in the plane at right angles to c. Along c they cost 0.0316 meV per magnetic atom more, so K = −0.0348 MJ/m³, to within about 0.0001 from the k-points and their smearing. K is less than semilocal functionals usually miss by in an insulator, so which direction is easier isn't settled. The order has less symmetry than the crystal, and this is for the domain whose spins are reversed by the shortest step along [011] and kept by that along [110].", "In meV per magnetic atom, the energy along a less that along c is made of −0.0016 from spin–orbit coupling in second variation and −0.0301 from the dipolar fields of every atom's moment, an anion's too (without a sample's shape). Half the change in each element's spin–orbit energy is Zn −0.0002, Mn −0.0013, In −0.0002, F +0.0001. That splits what two elements cause together equally between them, and would add up to the first part if second order were exact.", "Orbital moments within atomic spheres are all under 0.002 μB."]}, "run_times": {"this_property": ["r²SCAN single point with force-theorem magnetic anisotropy (20 atoms, 32 k-points, spin-polarised): 72 s on 4 vCPUs (AMD EPYC).", "r²SCAN single point with force-theorem magnetic anisotropy (20 atoms, 32 k-points, 256-point k-mesh for the non-self-consistent bands, spin-polarised): 59 s on 16 vCPUs (AMD EPYC).", "pymatgen, Ewald sums of magnetic dipoles: 2 s on 4 vCPUs (AMD EPYC).", "Together these used 21 vCPU-minutes."]}}